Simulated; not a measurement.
{"formula": "LiCaGdS3", "space_group": "C2/m", "property": "electric field gradients and quadrupole couplings", "method": {"name": "r²SCAN", "program": "dft", "known_error": "In our tests on 74 crystals, none a known magnet or with a U, 83 quadrupole couplings lay typically 10% from the measured ones, but small ones can be far off, and in four salts with nearly degenerate d orbitals Fe's Mössbauer splittings were mostly 1.6 to 3 times too large."}, "notes": ["The gradients are for atoms at rest. Vzz is the tensor's principal value of largest size. A coupling is the size of eQVzz/h, for the isotope's tabulated quadrupole moment Q (Stone, IAEA, INDC(NDS)-0833, 2021). A site's number counts its element's sites in the structure's order.", "Spin–orbit coupling is left out, which can move the gradients at and beside Gd. In our tests it moved some heavy elements' by next to nothing, and Bi's in Bi₂Se₃ by over half.", "The gradient at Gd is less sure than the known error says: in our tests on three metals, Gd's was 0.4 to 1.6 times the measured one.", "The gradients are those of the magnetic state, whose order, uneven filling of the orbitals or slight distortion can give a site a gradient or an asymmetry that the structure's symmetry forbids. Where it makes a site's atoms differ, the largest is given. An NQR line leaves out the hyperfine field of that order, which would split it.", "The remaining notes are on the crystal's structure and ground state.", "The gap in r²SCAN is typically 20 to 30% too narrow, by our tests.", "r²SCAN can choose the wrong magnetic order, or give one to a crystal that really has none."], "caution": "Some of these results are doubtful; see the notes after them.", "structure": {"cell": {"a": 16.925, "b": 3.893, "c": 8.114, "beta": 104.29}, "sites": [["Li", "4i", -0.0017, 0, 0.6998], ["Ca", "4i", 0.3701, 0, 0.9355], ["Gd", "4i", 0.3338, 0, 0.4044], ["S", "2a", 0, 0, 0], ["S", "2d", 0, 0.5, 0.5], ["S", "4i", 0.166, 0, 0.3505], ["S", "4i", 0.1761, 0, 0.8325]], "relaxed_in": "r²SCAN", "starting_structure": "a calculated one from the Open Quantum Materials Database"}, "values": {"sites": {"Li": {"Vzz_1e21_V_per_m2": -0.137, "asymmetry": 0.37, "Vzz_axis": "along c (towards a neighbouring S)", "isotope": "7Li", "quadrupole_coupling_size_MHz": 0.132, "highest_NQR_line_MHz": 0.068}, "Ca": {"Vzz_1e21_V_per_m2": 1.32, "asymmetry": 0.91, "isotope": "43Ca", "quadrupole_coupling_size_MHz": 1.3, "highest_NQR_line_MHz": 0.253}, "Gd": {"Vzz_1e21_V_per_m2": 0.69, "asymmetry": 0.38, "isotope": "155Gd", "quadrupole_coupling_size_MHz": 21.3, "highest_NQR_line_MHz": 10.9}, "S1": {"Vzz_1e21_V_per_m2": 1.27, "asymmetry": 0.24, "isotope": "33S", "quadrupole_coupling_size_MHz": 2.13, "highest_NQR_line_MHz": 1.08}, "S2": {"Vzz_1e21_V_per_m2": 1.17, "asymmetry": 0.68, "isotope": "33S", "quadrupole_coupling_size_MHz": 1.96, "highest_NQR_line_MHz": 1.05}, "S3": {"Vzz_1e21_V_per_m2": -0.92, "asymmetry": 0.2, "isotope": "33S", "quadrupole_coupling_size_MHz": 1.54, "highest_NQR_line_MHz": 0.777}, "S4": {"Vzz_1e21_V_per_m2": 0.66, "asymmetry": 0.19, "isotope": "33S", "quadrupole_coupling_size_MHz": 1.11, "highest_NQR_line_MHz": 0.556}}}, "ground_state": {"method": "r²SCAN", "program": "dft", "energy_above_hull_meV_per_atom": 40, "magnetic_order": "antiferromagnetic"}, "notes_on_the_results": {"notes": ["Where the asymmetry is near 1, Vzz's sign and axis say little."]}, "run_times": {"this_property": ["r²SCAN single point with electric field gradients (12 atoms, 160 k-points, spin-polarised): 42 s on 16 vCPUs (Intel Xeon)."]}}